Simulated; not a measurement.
{"formula": "LiNpSn2Cl8", "space_group": "P-1", "property": "band gap", "method": {"name": "HSE06, without phonons or spin–orbit coupling", "program": "dft", "known_error": "We have no test on such magnets, and in our tests on four magnetic dioxides of actinides HSE06 missed the measured gap by 0.3 eV on average."}, "notes": ["The least direct gap is taken within one spin.", "Spin–orbit coupling, which is left out, splits a partly filled f shell, and may change this gap markedly.", "Coordinates of k are in the reciprocal axes of the conventional cell.", "The remaining notes are on the crystal's structure and ground state.", "A partly filled 5f shell has several states in r²SCAN, and a calculation can end in one that is up to 0.1 eV per atom above the lowest, with another gap and another ranking of the magnetic orders.", "The ground state's moments on neptunium are the spins alone, without the orbital moments that spin–orbit coupling brings. The real moments on neptunium, and their order, may be quite different, or they may vanish.", "r²SCAN puts the filled 5f levels of neptunium too high and the empty ones too low, so the real gap may be much wider than r²SCAN's, as it was by 1.5 to 2 eV in our tests of three dioxides.", "r²SCAN+rVV10 can choose the wrong magnetic order, or give one to a crystal that really has none."], "caution": "The crystal's structure or ground state is in some doubt; see the notes after the results.", "structure": {"cell": {"a": 6.212, "b": 6.186, "c": 8.671, "alpha": 89.9, "beta": 88.01, "gamma": 91.56}, "sites": [["Li", "1a", 0, 0, 0], ["Np", "1b", 0, 0, 0.5], ["Sn", "2i", 0.5136, 0.5268, 0.7657], ["Cl", "2i", 0.1733, 0.8386, 0.7639], ["Cl", "2i", 0.2827, 0.869, 0.2658], ["Cl", "2i", 0.2419, 0.3663, 0.5474], ["Cl", "2i", 0.2543, 0.3359, 0.9648]], "relaxed_in": "r²SCAN+rVV10", "starting_structure": "a calculated one from the Alexandria database"}, "values": {"band_gap_eV": 3.27, "gap_type": "indirect", "valence_top_at": "zone-boundary point k = (0, 0, 0.5)", "conduction_bottom_at": "zone-boundary point k = (0, 0.5, 0)", "least_direct_gap_eV": 3.39, "least_direct_gap_at": "zone-boundary point k = (0, 0.5, 0)", "band_gap_with_spin_orbit_eV": null}, "ground_state": {"method": "r²SCAN+rVV10", "program": "dft", "energy_above_hull_meV_per_atom": 89, "band_gap_eV": 1.82, "band_gap_with_spin_orbit_eV": 1.73, "magnetic_order": "ferromagnetic", "kind_of_order_is_decided_in_this_method": false}, "notes_on_the_results": {"notes": ["Both edges belong to the majority spin.", "HSE06 with spin–orbit coupling isn't set up here for magnets. The change that the coupling makes in r²SCAN+rVV10 would leave a gap of 3.18 eV, but what it does to this partly filled shell there needn't hold in HSE06.", "The remaining notes are on the crystal's structure and ground state.", "The crystal's relaxation moved far from the starting structure.", "The magnetic order is undecided, since the lowest states are too close to rank with confidence.", "The gap depends on the order: in r²SCAN+rVV10 and on the same k-points, another state, with opposed spins and no net moment, has a gap that is 0.05 eV wider."]}, "run_times": {"this_property": ["HSE06 single point with band energies, 2 runs (12 atoms, 24 k-points, bands at 5 k-points, spin-polarised): 4.4 to 9.1 min each on 16 vCPUs.", "PBEsol+U single point, 2 runs (12 atoms, 8 k-points, spin-polarised): 18 to 94 s each on 4 vCPUs (Intel Xeon).", "PBEsol+U search for the lowest filling of the orbitals (12 atoms, 8 k-points, spin-polarised, light settings): 2.0 min on 4 vCPUs (Intel Xeon).", "Together these used 3.8 vCPU-hours."]}}